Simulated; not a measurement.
{"formula": "V2O3F2", "space_group": "P-1", "property": "band gap and magnetic moments under pressure", "method": {"name": "r²SCAN+U (U = 1 eV on V), from cells of slightly less and more volume with the shape and atoms relaxed, at 0 K", "program": "dft", "known_error": "In our tests of r²SCAN on nine mostly stiff crystals without moments, the gap's dE/d ln V was on average 1.0 eV from the measured one and its dE/dP 7 meV per GPa, though a soft crystal's error per GPa can be many times that, and those tests say nothing of a magnet's slopes."}, "notes": ["The remaining notes are on the crystal's structure and ground state.", "r²SCAN+U can choose the wrong magnetic order, or give one to a crystal that really has none.", "A U can give moments to a compound with one d electron that really has none, as it does the metal SrVO₃, and VO₂, whose ions really pair."], "structure": {"cell": {"a": 4.717, "b": 5.377, "c": 6.569, "alpha": 103.1, "beta": 111.49, "gamma": 90.98}, "sites": [["V", "2i", 0.0954, 0.2179, 0.1808], ["V", "2i", 0.3432, 0.3136, 0.7814], ["O", "2i", 0.0304, 0.4656, 0.7068], ["O", "2i", 0.2106, 0.8669, 0.0773], ["O", "2i", 0.3732, 0.3784, 0.0944], ["F", "2i", 0.1722, 0.9639, 0.7035], ["F", "2i", 0.3885, 0.2403, 0.4878]], "relaxed_in": "r²SCAN+U (U = 1 eV on V)", "starting_structure": "a calculated one from the Materials Project"}, "values": {"gap_slope_with_pressure_meV_per_GPa": -60.6, "gap_slope_with_log_volume_eV": 3.88, "least_direct_gap_slope_with_log_volume_eV": 3.38, "log_moment_slope_with_log_volume": -0.07, "hydrostatic_bulk_modulus_GPa": 64.0}, "ground_state": {"method": "r²SCAN+U", "program": "dft", "energy_above_hull_meV_per_atom": 45, "band_gap_eV": 0.69, "magnetic_order": "ferromagnetic"}, "notes_on_the_results": {"notes": ["With 2% less and more volume (steps of 0.02 in ln V), and the shape and atoms relaxed, in the same magnetic order, the pressure changes by +1.60 and −0.96 GPa, which is a bulk modulus of 64.0 GPa. Each 1% of volume changes a by 0.46%, b by 0.35% and c by 0.15%, and the angles too.", "The r²SCAN+U gap changes by −79 meV when squeezed and by +76 meV when stretched, so dE/d ln V is 3.88 eV and dE/dP is −60.6 meV per GPa.", "The least direct gap changes by −68 meV when squeezed and by +68 meV when stretched, so its dE/d ln V is 3.38 eV and its dE/dP is −52.9 meV per GPa.", "The integral of the spin density's size, which is 0.37 μB per atom, changes by +0.13% when squeezed and by −0.17% when stretched, so d ln m/d ln V is −0.07. The net moment doesn't change."]}, "run_times": {"this_property": ["r²SCAN+U relaxation in a fixed cell, 9 runs (14 atoms, 280 k-points, spin-polarised): from 58 s (5 steps) to 2.1 min (7 steps) on 16 vCPUs (Intel Xeon), summing to 13 min.", "r²SCAN+U single point with band energies, 3 runs (14 atoms, 280 k-points, spin-polarised): from 23 s to 42 s (both of those: bands at 73 k-points) on 16 vCPUs (Intel Xeon), summing to 1.7 min.", "Together these used 4.0 vCPU-hours."]}}